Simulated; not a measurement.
{"formula": "La3Sc4Ga4", "space_group": "Immm", "property": "a calculation that gave no result", "of": {"calculation": "magnetocrystalline anisotropy", "settings": {"functional": "r2SCAN", "self-consistent": false}}, "method": {"name": "magnetocrystalline anisotropy, for the crystal as relaxed in r²SCAN", "program": "dft"}, "notes": ["The remaining notes are on the crystal's structure and ground state.", "r²SCAN can give a metal moments that are too large, or that the real one lacks, and can choose the wrong order."], "caution": "The crystal's structure or ground state is in some doubt; see the notes after the results.", "structure": {"cell": {"a": 4.654, "b": 7.595, "c": 15.706}, "sites": [["La", "2a", 0, 0, 0], ["La", "4j", 0.5, 0, 0.387], ["Sc", "8l", 0, 0.2964, 0.3265], ["Ga", "4h", 0, 0.184, 0.5], ["Ga", "4i", 0, 0, 0.2129]], "relaxed_in": "r²SCAN", "starting_structure": "a calculated one from the Alexandria database"}, "ground_state": {"method": "r²SCAN", "program": "dft", "energy_above_hull_meV_per_atom": 48, "magnetic_order": "ferromagnetic", "kind_of_order_is_decided_in_this_method": false}, "notes_on_the_results": {"notes": ["The anisotropy is not settled, since the spins' response to spin–orbit coupling could not be solved.", "The remaining notes are on the crystal's structure and ground state.", "The magnetic order is undecided, since the lowest states are too close to rank with confidence."]}, "run_times": {"this_calculation": ["r²SCAN single point with force-theorem magnetic anisotropy, stopped by an error (11 atoms, 135 k-points, spin-polarised): 47 s on 16 vCPUs (AMD EPYC)."]}}